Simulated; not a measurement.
{"formula": "YSe2", "space_group": "P2_1/c", "property": "electric field gradients and quadrupole couplings", "method": {"name": "r²SCAN", "program": "dft", "known_error": "In our tests on 74 crystals, 83 quadrupole couplings of various elements lay typically 10% from the measured ones, and within 25% four times in five, though small ones can be far off."}, "notes": ["The gradients are for atoms at rest. Vzz is the tensor's principal value of largest size. A site's number counts its element's sites in the structure's order."], "caution": "The crystal's structure or ground state is in some doubt; see the notes after the results.", "structure": {"cell": {"a": 8.275, "b": 4.084, "c": 8.26, "beta": 90.18}, "sites": [["Y", "4e", 0.2256, 0.221, 0.3733], ["Se", "4e", 0.1299, 0.742, 0.1255], ["Se", "4e", 0.4973, 0.6867, 0.3807]], "relaxed_in": "r²SCAN", "starting_structure": "a calculated one from the Alexandria database"}, "values": {"sites": {"Y": {"Vzz_1e21_V_per_m2": -3.07, "asymmetry": 0.52}, "Se1": {"Vzz_1e21_V_per_m2": -6.8, "asymmetry": 0.42, "Vzz_axis": "along a (towards a neighbouring Y)"}, "Se2": {"Vzz_1e21_V_per_m2": 40.8, "asymmetry": 0.05, "Vzz_axis": "towards a neighbouring Se"}}}, "ground_state": {"method": "r²SCAN", "program": "dft", "energy_above_hull_meV_per_atom": 23, "magnetic_order": "none"}, "notes_on_the_results": {"notes": ["By Löwdin's projections, Se1's p orbital along the axis of Vzz holds 1.63 electrons, and the two across it 1.57 each on average; Se2's p orbital along the axis of Vzz holds 1.14 electrons, and the two across it 1.60 each on average. These counts move charge from anions to cations, so they compare only between sites with like neighbours, and to about 0.03 electron. In our tests such counts followed large changes of a gradient, but not always those of about 10%.", "The remaining notes are on the crystal's structure and ground state.", "In r²SCAN, a gap as narrow as this crystal's is often half the real one, or less."]}, "run_times": {"this_property": ["r²SCAN single point with electric field gradients (12 atoms, 150 k-points): 17 s on 4 vCPUs (AMD EPYC).", "r²SCAN single point (12 atoms, 150 k-points): 27 s on 4 vCPUs (AMD EPYC).", "Together these used 2.9 vCPU-minutes."]}}